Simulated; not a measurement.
{"material": "amorphous SiO₂/largely crystalline HfO₂ with an oxide layer of Tm", "family": "dipole layers between amorphous silica and largely crystalline hafnia", "design": {"dopant": "Tm", "codopant": null, "share": 50}, "added_cations_1e14_per_cm2": {"Tm": 7.26}, "method": "Learned potentials made this structure. NEP89 quenched the two films, and PET-MAD relaxed them, and then, with every mass set to 25 u, melted the middle of the stack at 5000 K, held it at 3200 K for 4.5 ps, cooled it to 1400 K in 9 ps and then to 100 K, and relaxed it. r²SCAN in our DFT code at 500 eV (PAW, Γ point, dipole correction) then relaxed it for up to 12 steps, towards 0.12 eV/Å. Atoms tagged 0 stayed where the potentials put them, and those tagged 2 moved as one body. The undoped stacks' and crystalline oxides' values were calculated beforehand in our DFT code, with the same PAW files. A threshold shift is the vacuum step of a blank, which is the same stack with a layer of HfO₂, less this stack's. The learned potential is poor for open 4f shells, so it melted Lu in place of Tm, and only the DFT relaxation tells the two apart. There Tm is trivalent, with its 4f electrons held in the core, so their levels are left out of the gap.", "check_against_measurements": "This method missed its check: for six elements, differences between mean shifts were 0.32 V off, where 0.25 was allowed and predicting no change gives 0.44. That supports a large change's direction, and not its size. The other quantities are unchecked. No measured shift was compared for Tm.", "limits": "There is no silicon channel, gate metal or fixed charge, and the layer was put at the interface by hand. The potentials have no explicit long-range electrostatics. PET-MAD's energies favour large dipoles more than r²SCAN's do, so it probably exaggerates differences between layers. The slab's free faces can set its gap. The melt's height is fixed by an assumed volume for each oxide, which the added thickness mostly repeats.", "note": "This is one small glass. Its step scatters from glass to glass by 0.6 to 1.2 V, depending on the layer, so only the mean of many is a prediction. A state's shares are as our DFT code divides it among the atoms, and another division would give other shares.", "caution": "Some of these results are doubtful; see the notes after them.", "zero_of_the_shifts": "The blank only adds HfO₂ to HfO₂, which should shift nothing, yet its vacuum step lies 0.26 ± 0.05 V from that of the stack with no layer, for an unknown cause. So the zero of these shifts is unsure by about that much, and those from the blank were mostly more negative than the measured ones.", "threshold_shift_of_all_cells_V": {"mean": -0.266, "standard_error": 0.083, "cells": 126, "mean_from_the_stack_with_no_layer": -0.01}, "r2SCAN": {"vacuum_step_hafnia_less_silica_eV": -1.515, "slab_gap_eV": 4.046, "highest_filled_state_shares": {"O": 0.95, "Si": 0.0, "Hf": 0.04, "Tm": 0.0}, "lowest_empty_state_shares": {"O": 0.41, "Si": 0.0, "Hf": 0.55, "Tm": 0.04}, "threshold_shift_V": -0.125, "largest_force_left_eV_per_angstrom": 0.075, "dopants": {"Tm": {"effective_coordination_number": 4.99, "oxygen_bond_angstrom": 2.186, "share_of_its_oxygens_on_Si": 0.43, "share_of_its_oxygens_on_Hf": 0.67}}, "Si_O_Si_bridges": 41, "oxygens_on_one_Si": 14, "O_O_bonds": 0}, "HSE06_on_that_structure": {"vacuum_step_hafnia_less_silica_eV": -1.632, "slab_gap_eV": 5.107}, "structure_from_the_learned_potentials": {"cell_angstrom": [10.5, 10.5, 29.0], "elements": "O O Si O Si O Si O O O O Si O Si O O Si O O O O O O Si O O O O Si O O O Si Si Si O O Si O O Si O Si O O Si Si O O Si O Si Si O Si Si O O O O O O O O O O O Si O O Si Si O O Hf Hf O O O Hf Hf O O O O Hf Hf O Hf O Hf Hf O O O O O O O Hf Hf O O O O O O O O O Hf Hf O O O Hf Hf O O Hf O Hf O O O O Hf O Hf Hf O Hf Hf O O O O O Hf O Hf O O O O O Tm Tm O O Tm O Tm O O O Tm Tm Tm O O Tm O O", "tags": "00001100111011010101000000110000100001011011001110101111010001100100101011122122111212212221211121221111211112211212122221222111222112221212122111111111111111111111", "positions_angstrom": [[2.664, 7.051, 7.626], [5.564, 3.476, 8.098], [6.219, 0.589, 7.128], [2.446, 10.055, 9.038], [2.227, 3.903, 14.058], [6.124, 0.565, 10.592], [6.163, 3.412, 6.597], [1.375, 8.033, 5.594], [10.237, 0.875, 12.457], [6.971, 6.922, 10.275], [0.035, 7.37, 12.306], [8.824, 4.387, 7.415], [5.825, 5.194, 11.702], [2.389, 10.488, 15.436], [7.292, 1.156, 8.24], [0.984, 5.349, 10.95], [5.41, 6.345, 6.104], [4.293, 6.866, 10.054], [6.736, 7.254, 5.794], [0.14, 9.898, 10.316], [0.376, 8.959, 7.845], [8.032, 5.595, 8.095], [9.531, 3.603, 8.656], [0.558, 3.048, 8.678], [3.46, 4.846, 8.676], [6.916, 9.828, 6.393], [3.97, 0.104, 15.383], [6.225, 2.927, 12.893], [0.179, 8.973, 6.247], [4.008, 6.889, 5.41], [3.392, 2.081, 8.698], [5.607, 4.732, 5.78], [0.599, 3.878, 11.525], [7.649, 8.38, 6.585], [3.836, 6.4, 8.553], [9.908, 4.815, 6.275], [5.872, 1.86, 6.131], [9.535, 0.054, 11.252], [5.21, 6.528, 7.702], [1.436, 7.754, 10.008], [5.879, 3.584, 11.405], [7.77, 8.082, 8.196], [5.577, 6.693, 11.077], [9.526, 6.827, 9.88], [9.162, 8.438, 5.948], [3.307, 0.58, 8.075], [8.099, 6.828, 9.141], [9.641, 3.873, 12.204], [7.036, 3.034, 10.384], [0.934, 4.253, 6.169], [1.685, 3.363, 12.662], [4.21, 3.451, 8.962], [7.226, 1.477, 9.854], [1.923, 8.909, 15.369], [1.115, 9.164, 9.267], [10.431, 0.867, 14.048], [0.987, 2.714, 5.548], [4.505, 3.332, 10.576], [1.383, 4.032, 7.699], [1.86, 5.415, 5.536], [4.829, 0.07, 7.824], [0.928, 2.913, 10.238], [3.579, 3.2, 14.714], [2.594, 0.757, 6.62], [7.766, 3.491, 6.616], [5.003, 3.4, 19.828], [0.278, 0.039, 5.74], [2.464, 6.873, 6.006], [1.556, 0.819, 14.289], [0.528, 1.597, 7.929], [0.358, 6.836, 10.834], [1.073, 1.298, 6.399], [10.354, 3.975, 19.967], [7.756, 3.513, 19.379], [8.552, 5.363, 19.489], [2.477, 8.782, 23.17], [1.007, 8.785, 21.776], [2.134, 5.66, 17.093], [8.978, 8.793, 21.569], [2.479, 1.78, 23.169], [9.37, 8.683, 19.433], [0.855, 9.133, 18.573], [5.167, 10.307, 20.03], [1.331, 0.033, 23.59], [6.612, 2.828, 15.997], [2.478, 5.278, 23.167], [10.395, 3.531, 22.054], [2.582, 0.512, 19.541], [7.732, 5.283, 23.154], [3.776, 7.03, 23.539], [5.141, 7.032, 22.064], [4.446, 1.567, 19.386], [3.775, 0.031, 23.545], [4.056, 2.102, 17.477], [6.196, 10.338, 14.063], [3.959, 7.249, 15.74], [8.978, 1.782, 21.572], [8.532, 9.466, 11.988], [1.01, 5.28, 21.771], [5.139, 0.032, 22.066], [1.056, 5.341, 19.038], [9.888, 5.345, 17.802], [9.024, 8.169, 17.5], [7.786, 7.302, 19.651], [3.724, 8.786, 21.584], [9.541, 1.753, 17.911], [10.298, 6.804, 19.914], [4.591, 4.672, 17.301], [1.51, 3.176, 18.121], [6.253, 8.783, 21.77], [5.142, 3.531, 22.063], [8.259, 1.498, 19.469], [2.422, 6.834, 19.379], [6.256, 1.78, 21.777], [10.407, 7.23, 15.448], [10.397, 7.032, 22.052], [2.682, 8.84, 19.629], [9.028, 7.035, 23.522], [6.585, 0.03, 23.588], [7.73, 8.783, 23.155], [8.981, 5.284, 21.569], [8.382, 6.509, 16.404], [1.331, 3.532, 23.59], [9.027, 0.035, 23.532], [3.727, 1.779, 21.583], [3.939, 8.85, 18.219], [3.008, 3.601, 16.753], [7.541, 7.512, 14.871], [7.733, 1.781, 23.16], [10.393, 0.035, 22.057], [3.776, 3.528, 23.539], [0.968, 1.129, 18.604], [6.173, 8.65, 19.186], [6.256, 5.283, 21.769], [6.586, 3.536, 23.585], [1.334, 7.029, 23.585], [5.115, 7.141, 19.917], [9.026, 3.534, 23.525], [6.21, 3.531, 17.851], [3.727, 5.278, 21.583], [2.058, 6.807, 15.39], [1.009, 1.783, 21.774], [6.587, 7.034, 23.583], [10.128, 0.253, 19.951], [8.708, 1.101, 10.386], [6.424, 1.568, 18.559], [6.412, 9.703, 12.089], [5.351, 1.768, 14.702], [5.497, 7.825, 12.22], [9.603, 2.117, 14.707], [5.579, 8.603, 15.348], [9.793, 9.99, 14.681], [0.076, 9.134, 16.5], [7.281, 5.361, 17.712], [1.294, 3.664, 15.406], [6.199, 8.0, 17.293], [8.29, 3.512, 13.7], [9.238, 8.167, 13.646], [4.216, 6.681, 17.921], [7.793, 9.976, 19.324], [8.782, 4.795, 15.307], [9.987, 3.44, 16.513], [1.492, 0.514, 16.758], [2.394, 5.516, 13.978]]}, "structure_after_r2SCAN": {"cell_angstrom": [10.5, 10.5, 29.0], "elements": "O O Si O Si O Si O O O O Si O Si O O Si O O O O O O Si O O O O Si O O O Si Si Si O O Si O O Si O Si O O Si Si O O Si O Si Si O Si Si O O O O O O O O O O O Si O O Si Si O O Hf Hf O O O Hf Hf O O O O Hf Hf O Hf O Hf Hf O O O O O O O Hf Hf O O O O O O O O O Hf Hf O O O Hf Hf O O Hf O Hf O O O O Hf O Hf Hf O Hf Hf O O O O O Hf O Hf O O O O O Tm Tm O O Tm O Tm O O O Tm Tm Tm O O Tm O O", "tags": "00001100111011010101000000110000100001011011001110101111010001100100101011122122111212212221211121221111211112211212122221222111222112221212122111111111111111111111", "positions_angstrom": [[2.664, 7.051, 7.626], [5.564, 3.476, 8.098], [6.219, 0.589, 7.128], [2.446, 10.055, 9.038], [2.426, 3.987, 13.827], [6.11, 0.721, 10.548], [6.163, 3.412, 6.597], [1.375, 8.033, 5.594], [10.297, 0.998, 12.308], [6.973, 6.974, 10.288], [0.164, 7.304, 12.234], [8.824, 4.387, 7.415], [5.836, 5.223, 11.702], [2.554, 10.534, 15.153], [7.292, 1.156, 8.24], [1.019, 5.31, 10.777], [5.41, 6.345, 6.104], [4.301, 6.88, 10.055], [6.736, 7.254, 5.794], [0.162, 9.927, 10.261], [0.376, 8.959, 7.845], [8.032, 5.595, 8.095], [9.531, 3.603, 8.656], [0.558, 3.048, 8.678], [3.46, 4.846, 8.676], [6.916, 9.828, 6.393], [4.127, 0.128, 15.095], [6.286, 2.926, 12.802], [0.179, 8.973, 6.247], [4.008, 6.889, 5.41], [3.392, 2.081, 8.698], [5.607, 4.732, 5.78], [0.635, 3.877, 11.441], [7.649, 8.38, 6.585], [3.836, 6.4, 8.553], [9.908, 4.815, 6.275], [5.872, 1.86, 6.131], [9.573, 0.15, 11.146], [5.21, 6.528, 7.702], [1.471, 7.752, 9.956], [5.913, 3.624, 11.358], [7.77, 8.082, 8.196], [5.574, 6.716, 11.092], [9.531, 6.843, 9.86], [9.162, 8.438, 5.948], [3.307, 0.58, 8.075], [8.097, 6.829, 9.14], [9.697, 3.91, 12.137], [7.076, 3.152, 10.306], [0.934, 4.253, 6.169], [1.78, 3.386, 12.515], [4.21, 3.451, 8.962], [7.243, 1.587, 9.812], [2.081, 8.965, 15.052], [1.13, 9.163, 9.244], [10.586, 0.971, 13.879], [0.987, 2.714, 5.548], [4.526, 3.348, 10.567], [1.383, 4.032, 7.699], [1.86, 5.415, 5.536], [4.829, 0.07, 7.824], [0.94, 2.847, 10.212], [3.778, 3.272, 14.463], [2.594, 0.757, 6.62], [7.766, 3.491, 6.616], [5.224, 3.469, 19.494], [0.278, 0.039, 5.74], [2.464, 6.873, 6.006], [1.719, 0.896, 14.036], [0.528, 1.597, 7.929], [0.407, 6.799, 10.743], [1.073, 1.298, 6.399], [10.606, 4.057, 19.672], [7.999, 3.599, 19.091], [8.782, 5.461, 19.215], [2.718, 8.88, 22.872], [1.248, 8.883, 21.478], [2.35, 5.763, 16.844], [9.219, 8.891, 21.271], [2.72, 1.878, 22.871], [9.6, 8.784, 19.163], [1.065, 9.203, 18.332], [5.406, 10.396, 19.721], [1.573, 0.131, 23.292], [6.929, 2.967, 15.68], [2.719, 5.376, 22.869], [10.636, 3.629, 21.756], [2.83, 0.624, 19.24], [7.973, 5.381, 22.856], [4.017, 7.129, 23.242], [5.382, 7.13, 21.766], [4.704, 1.636, 19.024], [4.016, 0.129, 23.247], [4.389, 2.188, 17.072], [6.378, 10.397, 13.859], [4.112, 7.298, 15.465], [9.219, 1.88, 21.274], [8.596, 9.535, 11.857], [1.251, 5.379, 21.473], [5.38, 0.13, 21.769], [1.304, 5.464, 18.782], [10.123, 5.478, 17.555], [9.192, 8.296, 17.245], [8.014, 7.394, 19.386], [3.965, 8.884, 21.286], [9.784, 1.829, 17.643], [10.528, 6.905, 19.634], [4.844, 4.776, 17.009], [1.796, 3.236, 17.866], [6.494, 8.881, 21.473], [5.383, 3.629, 21.766], [8.498, 1.586, 19.182], [2.659, 6.941, 19.138], [6.497, 1.878, 21.479], [10.574, 7.306, 15.243], [10.638, 7.13, 21.755], [2.902, 8.954, 19.356], [9.27, 7.133, 23.224], [6.826, 0.128, 23.291], [7.972, 8.882, 22.858], [9.222, 5.382, 21.271], [8.616, 6.596, 16.162], [1.572, 3.63, 23.293], [9.268, 0.133, 23.234], [3.969, 1.877, 21.285], [4.083, 8.955, 17.904], [3.258, 3.71, 16.491], [7.708, 7.53, 14.625], [7.974, 1.879, 22.862], [10.634, 0.133, 21.759], [4.017, 3.626, 23.242], [1.208, 1.234, 18.334], [6.423, 8.732, 18.892], [6.497, 5.381, 21.472], [6.827, 3.634, 23.287], [1.575, 7.128, 23.287], [5.335, 7.262, 19.628], [9.267, 3.632, 23.227], [6.468, 3.639, 17.55], [3.968, 5.376, 21.286], [2.228, 6.866, 15.1], [1.25, 1.881, 21.477], [6.828, 7.132, 23.286], [10.371, 0.356, 19.674], [8.726, 1.194, 10.313], [6.68, 1.657, 18.231], [6.464, 9.731, 11.898], [5.501, 1.795, 14.588], [5.502, 7.849, 12.249], [9.814, 2.216, 14.581], [5.748, 8.597, 15.023], [9.958, 10.09, 14.494], [0.287, 9.217, 16.272], [7.507, 5.464, 17.466], [1.523, 3.806, 15.196], [6.347, 8.075, 17.009], [8.332, 3.537, 13.663], [9.376, 8.253, 13.464], [4.404, 6.786, 17.638], [8.023, 10.079, 19.066], [9.016, 4.885, 15.123], [10.235, 3.552, 16.315], [1.717, 0.563, 16.504], [2.62, 5.59, 13.686]]}, "notes_on_the_results": {"known_limit": "Where our DFT code holds a lanthanide's 4f shell in the core, it uses pslibrary's PAW files with an added f projector. That projector was set by agreement with VASP, so a repeat in VASP isn't wholly independent. "}, "run_times": ["melt and quench of 2 cells with the learned potential PET-MAD, 64 runs (164 atoms): 2,026 to 4,630 s each on 4 vCPUs (AMD EPYC, Intel Xeon).", "r²SCAN relaxation in our DFT code, 127 runs (164 atoms): 117 to 1,345 s each on 16 vCPUs (AMD EPYC, Intel Xeon).", "HSE06 single point in our DFT code, 4 runs (164 atoms): 503 to 930 s each on 16 vCPUs (AMD EPYC, Intel Xeon)."]}